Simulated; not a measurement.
{"formula": "La2Ir3PtGa4", "space_group": "P-4m2", "property": "relaxed structure and formation energy", "method": {"name": "r²SCAN", "program": "our DFT code", "known_error": "On alloys and other crystals with few anions or none in our tests, it missed measured formation enthalpies by 0.05 eV per atom and volumes by 1.5% on average. Its competing phases and elements may have used any of our builds. Put on one zero, their energies agreed within 0.13 meV per atom in nine of ten, but about one magnetic run in fifty ended in another state."}, "notes": ["A learned potential took the relaxation's first steps, and DFT finished it. No distortion of lower symmetry was looked for, except any that an order of spins or orbitals brings, so the crystal may be unstable against one.", "The values with spin–orbit coupling rest on a further run, with no atom moved. All the others leave it out. In our tests on six compounds, our DFT code and VASP differed by 0.01 eV per atom on average in the coupling's effect on the formation energy.", "The hull is built from a list of measured and predicted phases of these elements, in the same method. Most of those were relaxed by a learned potential and then loosely by DFT, which in a few left the potential's cell as it was.", "In our tests the cohesive energies of 22 transition metals missed by 0.4 eV per atom on average, and a compound carries its elements' errors in proportion.", "The states at the Fermi level are averaged over about 0.1 eV.", "A label such as Ir1 counts that element's sites, in the structure's order.", "The formation energy is relative to double hcp La, fcc Ir, fcc Pt and α-Ga.", "Our list of phases has no other structure of this formula, so none was compared."], "values": {"formation_energy_eV_per_atom": -0.873, "energy_above_hull_meV_per_atom": 29, "cohesive_energy_eV_per_atom": 5.5, "band_gap_eV": 0.0, "states_at_fermi_level_per_eV_per_atom": 0.5, "unenhanced_sommerfeld_coefficient_mJ_per_K2_per_mol_of_atoms": 1.19, "density_g_per_cm3": 11.61, "volume_Å3_per_atom": 18.99, "magnetic_order": "none", "formation_energy_with_spin_orbit_eV_per_atom": -0.858, "band_gap_with_spin_orbit_eV": 0.0, "states_at_fermi_level_with_spin_orbit_per_eV_per_atom": 0.52, "dimensions_of_bonding": 3, "is_polar": false, "nearest_neighbours_Å": {"Ir–Ga": 2.51, "Pt–Ga": 2.52, "La–Ir": 3.26}, "neighbours": {"La": "6 Ir (4 at 3.26 and 2 at 3.37 Å), 8 Ga (4 at 3.27 and 4 at 3.38 Å) and 2 Pt at 3.37 Å", "Ir1": "4 Ga at 2.52 Å, 4 Pt at 3.01 Å and 4 La at 3.37 Å [distorted cuboctahedron]", "Ir2": "5 Ga (1 at 2.51 and 4 at 2.54 Å) and 4 La at 3.26 Å", "Pt": "4 Ga at 2.52 Å, 4 Ir at 3.01 Å and 4 La at 3.37 Å [distorted cuboctahedron]", "Ga1 and Ga2": "4 Ir at 2.54 Å, 4 Ga at 3.01 Å and 4 La at 3.38 Å [distorted cuboctahedron]", "Ga3": "3 Ir (1 at 2.51 and 2 at 2.52 Å), 2 Pt at 2.52 Å and 4 La at 3.27 Å"}, "lowest_mixture_of_other_formulas": [{"formula": "LaIr2Ga2", "space_group": "P4/nmm", "share_of_atoms": 0.5, "formation_energy_eV_per_atom": -0.823, "structure_is_from": "OQMD"}, {"formula": "LaIrPtGa2", "space_group": "P4/nmm", "share_of_atoms": 0.5, "formation_energy_eV_per_atom": -0.983, "structure_is_from": "OQMD"}], "energy_above_that_mixture_meV_per_atom": 29}, "structure": {"cell": {"a": 4.263, "c": 10.453}, "sites": [["La", "2g", 0, 0.5, 0.2492], ["Ir", "1a", 0, 0, 0], ["Ir", "2g", 0, 0.5, 0.6318], ["Pt", "1b", 0.5, 0.5, 0], ["Ga", "1c", 0.5, 0.5, 0.5], ["Ga", "1d", 0, 0, 0.5], ["Ga", "2g", 0, 0.5, 0.8719]], "relaxed_in": "r²SCAN", "before_relaxation": {"source": "a calculated one from the Alexandria database", "space_group": "P-4m2", "cell": {"a": 4.289, "c": 10.536}, "sites": [["La", "2g", 0, 0.5, 0.248], ["Ir", "1a", 0, 0, 0], ["Ir", "2g", 0, 0.5, 0.6326], ["Pt", "1b", 0.5, 0.5, 0], ["Ga", "1c", 0.5, 0.5, 0.5], ["Ga", "1d", 0, 0, 0.5], ["Ga", "2g", 0, 0.5, 0.8713]]}}, "notes_on_the_results": {"notes": ["No lower state came from starting with parallel or opposed spins."]}, "run_times": {"relaxation_and_ground_state": ["The learned potential PET-MAD, first guess at the structure, which DFT may not use (10 atoms): 10 s on 4 vCPUs (Intel Xeon).", "Our DFT code, r²SCAN single point, 8 runs (10 atoms): from 13 s (192 k-points, light settings) to 37 s (192 k-points, spin-polarised, light settings) on 4 vCPUs (AMD EPYC), summing to 3.0 min.", "Our DFT code, r²SCAN single point, 4 runs (20 atoms, spin-polarised, light settings): from 19 s (98 k-points) to 33 s (96 k-points) on 16 vCPUs (AMD EPYC), summing to 96 s.", "Our DFT code, r²SCAN relaxation (10 atoms, 196 k-points, 5 steps): 30 s on 4 vCPUs (AMD EPYC).", "Our DFT code, r²SCAN single point with band energies (10 atoms, 256 k-points, bands at 126 k-points): 15 s on 16 vCPUs (AMD EPYC).", "Our DFT code, r²SCAN single point with density of states (10 atoms, 147 k-points, 1,176-point k-mesh for the density of states): 29 s on 4 vCPUs (AMD EPYC).", "Our DFT code, r²SCAN+SOC single point with density of states (10 atoms, 147 k-points, 1,176-point k-mesh for the density of states): 39 s on 16 vCPUs (AMD EPYC).", "Together these used 57 vCPU-minutes."]}}